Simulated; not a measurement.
{"formula": "Ca2MnCrN4", "space_group": "Pmmn", "property": "plasma frequency and Fermi velocity", "method": {"name": "r²SCAN", "program": "The DFT code and BoltzTraP2 26.3.1", "known_error": "In our tests on 28 metals, its plasma frequencies missed the measured ones by 13% in the median and were mostly too high, most of all in the magnets Fe and FeSn, at 1.7 and 2.6 times the measured."}, "notes": ["BoltzTraP2 interpolated the bands from 432 irreducible k-points. The sums over the Fermi surface are at 300 K, without spin–orbit coupling. The plasma frequency is Drude's, unscreened. All electrons are taken to have one mean free path λ, which isn't calculated. Correlations that make electrons heavier are left out.", "These are the figures of the magnetic order that is given, and can change much with that order.", "The remaining notes are on the crystal's structure and ground state.", "r²SCAN can give a metal moments that are too large, or that the real one lacks, and can choose the wrong order."], "caution": "Some of these results are doubtful; see the notes after them.", "structure": {"origin_choice": 2, "cell": {"a": 5.526, "b": 6.746, "c": 5.696}, "sites": [["Ca", "4e", 0.25, 0.497, 0.2302], ["Mn", "2a", 0.25, 0.25, 0.7675], ["Cr", "2b", 0.25, 0.75, 0.7974], ["N", "4e", 0.25, 0.5273, 0.6423], ["N", "4f", -0.0051, 0.25, 1.0107]], "relaxed_in": "r²SCAN", "starting_structure": "a calculated one from the Alexandria database"}, "values": {"plasma_frequency_eV": 0.32, "rms_fermi_velocity_1e5_m_per_s": 1.23, "resistivity_times_mean_free_path_1e-16_ohm_m2": 661, "lowest_plasma_frequency_eV": 0.19, "highest_plasma_frequency_eV": 0.38, "resistivity_times_mean_free_path_along_best_axis_1e-16_ohm_m2": 508, "resistivity_times_mean_free_path_along_worst_axis_1e-16_ohm_m2": null}, "ground_state": {"method": "r²SCAN", "program": "dft", "energy_above_hull_meV_per_atom": 81, "magnetic_order": "antiferromagnetic"}, "notes_on_the_results": {"notes": ["The plasma frequency is 0.38 eV along b, 0.36 along a and 0.19 along c, with a root mean square of 0.32. On their own k-mesh, these sums have 0.034 states per eV and atom at the Fermi level.", "The resistivity times λ is 508 × 10⁻¹⁶ Ω m² along b, 535 along a and 1400 along c, with a harmonic mean of 661. A product of over 999 isn't given as a value, since it is only rough, and the k-mesh's noise can make it far too low.", "A plasma frequency under 0.2 eV may be mostly the k-mesh's noise.", "In this method it has few carriers, whose number rests on a slight overlap of the bands, so these figures are only rough.", "The remaining notes are on the crystal's structure and ground state.", "The ground state's bands, in r²SCAN, touch or overlap only slightly, and that functional can close a real gap."]}, "run_times": {"this_property": ["r²SCAN single point with band energies, 5 runs (16 atoms, 420 k-points, spin-polarised): from 36 s (bands at 75 k-points) to 84 s (bands at 320 k-points) on 16 vCPUs (AMD EPYC), summing to 5.2 min.", "BoltzTraP2, band interpolation and Boltzmann transport, 3 runs (16 atoms, 4 bands): from 3 s (75 irreducible k-points) to 4 s (432 irreducible k-points) on 4 vCPUs (AMD EPYC), summing to 10 s.", "Together these used 84 vCPU-minutes."]}}